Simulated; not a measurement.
{"formula": "HfPdSn", "space_group": "F-43m", "property": "relaxed structure and ground state", "method": {"name": "r²SCAN+rVV10", "program": "dft", "spin_orbit_shift_from": {"band gap": "r²SCAN+rVV10+SOC", "formation energy": "r²SCAN+rVV10+SOC"}, "in_general": "The crystal is relaxed with density functional theory in a plane-wave PAW code, using r²SCAN+rVV10, with spin. That is r²SCAN, a meta-GGA functional, with the nonlocal rVV10 term for dispersion forces. DFT starts from a learned potential's guess (PET-MAD or PET-OMat) where that lies near the starting structure, and from the starting structure too where the guess goes far. A few collinear magnetic orders are tried wherever a moment survives, and the relaxation keeps the starting symmetry unless such an order lowers it. All this is at 0 K, for perfectly ordered crystals, without zero-point energy, spin–orbit coupling or a Hubbard U.", "caveats": ["In tests, the formation energies of hafnium's oxides and nitrides differed by up to 0.07 eV per atom between programs that used the same functional."]}, "values": {"volume_Å3_per_atom": 20.85, "density_g_per_cm3": 10.71, "formation_energy_eV_per_atom": -0.786, "cohesive_energy_eV_per_atom": 5.65, "band_gap_eV": 0.48, "least_direct_gap_eV": 1.55, "formation_energy_with_spin_orbit_eV_per_atom": -0.784, "band_gap_with_spin_orbit_eV": 0.48, "magnetic_order": "none"}, "structure": {"cell": {"a": 6.301}, "sites": [["Hf", "4a", 0, 0, 0], ["Pd", "4c", 0.25, 0.25, 0.25], ["Sn", "4b", 0.5, 0.5, 0.5]], "relaxed_in": "r²SCAN+rVV10", "starting_structure": "a measured one from the Crystallography Open Database", "before_relaxation": {"space_group": "F-43m", "cell": {"a": 6.299}, "sites": [["Hf", "4a", 0, 0, 0], ["Pd", "4c", 0.25, 0.25, 0.25], ["Sn", "4b", 0.5, 0.5, 0.5]]}}, "measured": ["Measured at an unlisted temperature: a = 6.299 Å (Marazza et al., Journal of the Less-Common Metals 39, 341, 1975; COD 1527754). The relaxed volume is 0.1% larger."], "notes_on_the_results": {"notes": ["Relaxed HfPdSn: space group F-43m, 3 atoms in the primitive cell, 20.85 Å³ per atom, 10.71 g/cm³", "Neighbours: Hf has 4 Pd at 2.73 Å and 6 Sn at 3.15 Å. Pd has 4 Sn at 2.73 Å and 4 Hf at 2.73 Å. Sn has 4 Pd at 2.73 Å and 6 Hf at 3.15 Å.", "Formation energy: −0.786 eV per atom, from hcp Hf (space group P6_3/mmc), fcc Pd (space group Fm-3m, ferromagnetic in r²SCAN+rVV10, unlike the real metal; the moments lower it by about 10 meV per atom) and grey Sn (space group Fd-3m).", "Magnetism: no moments survive from a start with parallel spins.", "Band gap (r²SCAN+rVV10): 0.48 eV, indirect, from Γ to X. The least direct gap is 1.55 eV, at X.", "Band gap in r²SCAN+rVV10, with spin–orbit coupling: 0.48 eV, against 0.48 eV without it. With it the least direct gap is 1.37 eV.", "In r²SCAN+rVV10 the coupling raises the formation energy by 0.002 eV per atom, to −0.784."]}, "run_times": {"this_calculation": ["r²SCAN+rVV10 single point, 4 runs (3 atoms): from 3 s (5×5×5 k-mesh, spin-polarised) to 4 s (6×6×6 k-mesh) on 4 vCPUs (AMD EPYC), summing to 13 s.", "r²SCAN+rVV10 relaxation (3 atoms, 7×7×7 k-mesh, 4 steps): 4 s on 4 vCPUs (AMD EPYC).", "r²SCAN+rVV10 single point with band energies, 3 runs (3 atoms, 7×7×7 k-mesh): from 2 s (bands at 11 k-points) to 4 s (bands at 73 k-points) on 4 vCPUs (AMD EPYC), summing to 9 s.", "r²SCAN+rVV10+SOC single point with band energies (3 atoms, 6×6×6 k-mesh, bands at 9 k-points): 6 s on 4 vCPUs (AMD EPYC).", "Together these used 2.1 vCPU-minutes."]}}